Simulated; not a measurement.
{"title": "Si in place of Ga, by its depth in H-covered GaP(001)-2×2", "sort": "surface segregation", "process": "epitaxy on GaP from the vapour, or its doping, pretreatment or contamination", "equation": "Si (deep) + Ga (shallow) → Si (shallow) + Ga (deep)", "surface": "H-covered GaP(001)-2×2: rows of P dimers. One atom of each dimer bears H.", "series": [{"series": "surface segregation, as the crystal changes (dopant: Si; its sublattice: cation sites; face: (001)-2×2; cover: H)", "what_changes": "the crystal", "here": "GaP"}, {"series": "surface segregation, as the dopant changes (its sublattice: cation sites; crystal: GaP; face: (001)-2×2; cover: H)", "what_changes": "the dopant", "here": "Si"}, {"series": "surface segregation, as its sublattice changes (dopant: Si; crystal: GaP; face: (001)-2×2; cover: H)", "what_changes": "its sublattice", "here": "cation sites"}], "method": {"slab": "The slab has 15 atomic layers, and was built at the bulk's r²SCAN+rVV10 lattice constants. Its lowest two layers are held, as is the underside's ending of H on three dangling bonds in four. The top's reconstruction and cover were chosen, and weren't tested against others. The dopant was relaxed from the lattice's sites, and from those with four neighbours in the lattice also with one bond stretched. No other form, such as an interstitial, was searched for. For this record DFT relaxed all but the 28 held atoms of the slab's 136 (Ga₅₅SiP₆₄H₁₆), in a periodic cell of 10.87 by 10.87 Å at 90° (1.18 nm²) that is 32.5 Å high.", "dft": "Plane-wave PAW DFT in our DFT code, with a cutoff of 510 eV (around which the plane waves fade out), a 2×2 mesh of k-points shifted from Γ by 0.5 and 0.5 of a step, Gaussian smearing of 0.02 eV and a dipole correction. Structures were converged on r²SCAN+rVV10's own forces, to 0.03 eV/Å unless a doubt says otherwise, by our optimiser, in which a learned potential only chooses the next point. Each energy is then a single point with a search for lower electronic states, magnetic ones included. The values in HSE06-D3(BJ), rev-vdW-DF2 and RPBE are such single points on r²SCAN+rVV10's structures, and not those methods' own minima or saddles. RPBE has no dispersion term, so can put a state that dispersion binds, as it does a large adsorbed molecule, far too high.", "search": "Each slab was relaxed by DFT from the built lattice, with no search for rebuilt forms, so a lower form may exist.", "warnings": "The optimiser's points go through the program's interface for dynamics, which can warn of a trajectory's energy whenever the search jumps to an unrelated structure. A real change of electronic state at a given structure shows against its single point, and is then listed as a doubt."}, "known_errors": ["This sort of step missed our check against measurements. Against 6 measured segregation enthalpies on Si(001) and Ge(001), r²SCAN+rVV10 was off by 0.29 eV on average (53% of their mean size), and too low in 4. On the same structures the error was 0.30 eV (53%) in HSE06-D3(BJ), 0.26 eV (47%) in rev-vdW-DF2, 0.28 eV (51%) in RPBE. Of 9 differences over 0.3 eV between those cases, r²SCAN+rVV10 had the right sign in 8, and was off by 0.39 eV (72%) on average. The references are all one laboratory's, from growth that may not have reached equilibrium, and no compound was checked.", "On our structures, mostly of non-metals, VASP's single points repeated 133 of r²SCAN+rVV10's barriers to 0.008 eV on average (1% of their mean size), and 159 reaction energies to 0.012 eV (1%). A finer k-mesh moved such values by under 0.01 eV on average (under 1%), and by 0.17 eV at most.", "Segregation energies can depend more on the k-mesh than that average, where the dopant gives a carrier. A dopant can also give its carrier to the surface's own states, and its energy then needn't have levelled off by the deep reference's layer.", "Energies are electronic ones, extrapolated to no smearing, with no zero-point, thermal or entropy terms and no spin–orbit coupling. They hold for this slab and coverage, and the slab's size wasn't varied for this case."], "values": [{"quantity": "segregation energy to the second atomic layer", "definition": "The neutral slab's energy with the Si atom there, less that with it in the tenth atomic layer, so it's negative where the shallower site is favoured. There is one Si atom to 118 Å² of the face, so neither state is the dilute bulk's. Where a layer has several such sites, the lowest counts.", "eV": {"r²SCAN+rVV10": -0.31, "HSE06-D3(BJ)": -0.26, "rev-vdW-DF2": -0.35, "RPBE": -0.54}, "agreement": "The slab's 3 methods with dispersion agree on the sign, and span 0.09 eV, or 29% of r²SCAN+rVV10's value. RPBE, without dispersion, has the same sign as r²SCAN+rVV10."}, {"quantity": "segregation energy to the fourth atomic layer", "definition": "As for the value before, at this site.", "eV": {"r²SCAN+rVV10": -0.37, "HSE06-D3(BJ)": -0.39, "rev-vdW-DF2": -0.36, "RPBE": -0.4}, "agreement": "The slab's 3 methods with dispersion agree on the sign, and span 0.03 eV, or 8% of r²SCAN+rVV10's value. RPBE, without dispersion, has the same sign as r²SCAN+rVV10."}, {"quantity": "segregation energy to the sixth atomic layer", "definition": "As for the value before, at this site.", "eV": {"r²SCAN+rVV10": -0.05, "HSE06-D3(BJ)": -0.04, "rev-vdW-DF2": -0.07, "RPBE": -0.07}, "agreement": "The slab's 3 methods with dispersion agree on the sign, and span 0.03 eV. RPBE, without dispersion, has the same sign as r²SCAN+rVV10."}, {"quantity": "segregation energy to the eighth atomic layer", "definition": "As for the value before, at this site.", "eV": {"r²SCAN+rVV10": -0.08, "HSE06-D3(BJ)": -0.08, "rev-vdW-DF2": -0.08, "RPBE": -0.07}, "agreement": "The slab's 3 methods with dispersion agree on the sign, and span 0.00 eV. RPBE, without dispersion, has the same sign as r²SCAN+rVV10."}], "notes": ["HSE06-D3(BJ)'s values are less sure, since the program warned of the state “Si in the sixth atomic layer”, the state “Si in the eighth atomic layer” and the state “Si in the tenth atomic layer” (gap may close).", "In HSE06-D3(BJ) the total moment of the state “Si in the fourth atomic layer” doesn't fit the number of electrons, since levels are partly filled over the k-points. A state with a gap may lie lower in that method."], "states": {"about": "All of these are r²SCAN+rVV10's, unless a key names another method. An atom's number is its place in the cell, and a bonded neighbour is any atom within about 1.3 times the sum of the covalent radii, which at a saddle can be a mere contact. Bader's charges are left out where their basins were doubtful, and on a slab with covalent bonds between like atoms, where their signs can mislead. Löwdin's are on another scale, and are too positive by the electrons that their orbitals miss, as their mean shows. Atoms' moments are Hirshfeld's. A slab's gap and edges are those of the whole thin slab at its k-points, surface states and underside included, so they aren't the material's own. Those points omit Γ, so they can overstate even the slab's gap, and serve only to compare states. The dipole is the whole cell's, and is positive where its positive end is on top.", "each": [{"state": "Si in the second atomic layer", "formula": "Ga₅₅SiP₆₄H₁₆", "forms_relaxed_by_dft": 2, "bonded_neighbours_Å": {"Si12": "P19 2.28, P1 2.30, P4 2.32, P18 2.49"}, "loewdin_charges_e": {"Si12": 0.28, "mean of all atoms": 0.03}, "moments_muB": {"cell": 1.0, "Si12": 0.26, "P18": 0.17, "P5": 0.11}, "gap_eV": {"r²SCAN+rVV10": 0.52, "HSE06-D3(BJ)": 0.78}, "band_edges_from_the_vacuum_eV": {"r²SCAN+rVV10": {"highest_filled": -3.81, "lowest_empty": -3.3}, "HSE06-D3(BJ)": {"highest_filled": -3.86, "lowest_empty": -3.08}}, "dipole_e_Å": -0.24, "positions_Å": "P1 3.61 2.04 25.98; P4 6.06 4.84 25.73; Si12 5.32 2.90 24.70; P18 6.81 1.38 23.41; P19 4.18 4.09 23.11"}, {"state": "Si in the fourth atomic layer", "formula": "Ga₅₅SiP₆₄H₁₆", "forms_relaxed_by_dft": 4, "bonded_neighbours_Å": {"Si30": "P19 2.22, P22 2.22, P36 2.26, P37 2.28"}, "loewdin_charges_e": {"Si30": 0.44, "mean of all atoms": 0.03}, "gap_eV": {"r²SCAN+rVV10": 0.0, "HSE06-D3(BJ)": 0.0}, "dipole_e_Å": -0.28, "positions_Å": "P19 4.15 4.15 22.91; P22 6.81 6.81 22.91; Si30 5.49 5.47 21.74; P36 6.85 4.11 20.53; P37 4.12 6.84 20.55"}, {"state": "Si in the sixth atomic layer", "formula": "Ga₅₅SiP₆₄H₁₆", "forms_relaxed_by_dft": 2, "bonded_neighbours_Å": {"Si44": "P50 2.26, P36 2.27, P33 2.28, P51 2.30"}, "loewdin_charges_e": {"Si44": 0.43, "mean of all atoms": 0.03}, "moments_muB": {"cell": 0.99}, "gap_eV": {"r²SCAN+rVV10": 0.07, "HSE06-D3(BJ)": 0.15}, "band_edges_from_the_vacuum_eV": {"HSE06-D3(BJ)": {"highest_filled": -3.14, "lowest_empty": -2.99}}, "dipole_e_Å": -0.27, "positions_Å": "P33 4.22 1.38 20.43; P36 6.86 4.02 20.42; Si44 5.52 2.71 19.13; P50 6.80 1.43 17.78; P51 4.16 4.08 17.89"}, {"state": "Si in the eighth atomic layer", "formula": "Ga₅₅SiP₆₄H₁₆", "forms_relaxed_by_dft": 4, "bonded_neighbours_Å": {"Si60": "P52 2.27, P50 2.27, P68 2.27, P66 2.27"}, "loewdin_charges_e": {"Si60": 0.43, "mean of all atoms": 0.03}, "moments_muB": {"cell": 1.0}, "gap_eV": {"r²SCAN+rVV10": 0.08, "HSE06-D3(BJ)": 0.16}, "band_edges_from_the_vacuum_eV": {"HSE06-D3(BJ)": {"highest_filled": -3.12, "lowest_empty": -2.96}}, "dipole_e_Å": -0.28, "positions_Å": "P50 6.87 1.44 17.65; P52 9.52 4.08 17.66; Si60 8.20 2.76 16.38; P66 9.53 1.43 15.11; P68 6.86 4.09 15.11"}, {"state": "Si in the tenth atomic layer", "formula": "Ga₅₅SiP₆₄H₁₆", "forms_relaxed_by_dft": 2, "bonded_neighbours_Å": {"Si76": "P83 2.27, P65 2.27, P68 2.28, P82 2.29"}, "loewdin_charges_e": {"Si76": 0.43, "mean of all atoms": 0.03}, "moments_muB": {"cell": 1.0}, "gap_eV": {"r²SCAN+rVV10": 0.08, "HSE06-D3(BJ)": 0.16}, "band_edges_from_the_vacuum_eV": {"HSE06-D3(BJ)": {"highest_filled": -3.1, "lowest_empty": -2.94}}, "dipole_e_Å": -0.28, "positions_Å": "P65 4.14 1.45 14.99; P68 6.79 4.09 14.99; Si76 5.47 2.76 13.69; P82 6.80 1.43 12.39; P83 4.16 4.10 12.40"}]}, "run_times": ["r²SCAN+rVV10 relaxation in our DFT code, with the learned potential PET-MAD choosing the steps, 14 runs (136 atoms): 576 to 2,303 s each on 16 vCPUs (AMD EPYC, Intel Xeon).", "r²SCAN+rVV10 single point in our DFT code, with a search for lower electronic states, 14 runs (136 atoms): 218 to 876 s each on 16 vCPUs (AMD EPYC, AMD EPYC 9R45, Intel Xeon, Intel Xeon 6975P-C, Intel Xeon Platinum 8488C).", "rev-vdW-DF2 single point in our DFT code, with a search for lower electronic states, 5 runs (136 atoms): 281 to 506 s each on 16 vCPUs (AMD EPYC, Intel Xeon).", "RPBE single point in our DFT code, with a search for lower electronic states, 5 runs (136 atoms): 216 to 499 s each on 16 vCPUs (AMD EPYC, Intel Xeon).", "HSE06-D3(BJ) single point in our DFT code, with a search for lower electronic states, 5 runs (136 atoms): 1,023 to 1,273 s each on 32 vCPUs (AMD EPYC 9755)."]}